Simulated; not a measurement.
{"formula": "La2RuAl3", "space_group": "R-3m", "property": "relaxed structure and formation energy", "method": {"name": "r²SCAN", "program": "dft", "known_error": "On alloys and other crystals with few anions or none in our tests, it missed measured formation enthalpies by 0.05 eV per atom and volumes by 1.5% on average. Its competing phases and elements may have used any of our builds. Put on one zero, their energies agreed within 0.13 meV per atom in nine of ten, but about one magnetic run in fifty ended in another state."}, "notes": ["A learned potential took the relaxation's first steps, and DFT finished it. No distortion of lower symmetry was looked for, except any that an order of spins or orbitals brings, so the crystal may be unstable against one.", "The hull is built from a list of measured and predicted phases of these elements, in the same method. Most of those were relaxed by a learned potential and then loosely by DFT, which in a few left the potential's cell as it was.", "In our tests the cohesive energies of 22 transition metals missed by 0.4 eV per atom on average, and a compound carries its elements' errors in proportion.", "The states at the Fermi level are averaged over about 0.1 eV.", "The formation energy is relative to double hcp La, hcp Ru and fcc Al."], "values": {"formation_energy_eV_per_atom": -0.501, "energy_above_hull_meV_per_atom": 71, "cohesive_energy_eV_per_atom": 4.66, "band_gap_eV": 0.0, "states_at_fermi_level_per_eV_per_atom": 0.67, "unenhanced_sommerfeld_coefficient_mJ_per_K2_per_mol_of_atoms": 1.58, "density_g_per_cm3": 6.1, "volume_Å3_per_atom": 20.85, "magnetic_order": "none", "dimensions_of_bonding": 3, "is_polar": false, "nearest_neighbours_Å": {"Ru–Al": 2.8, "La–Al": 3.28}, "neighbours": {"La": "9 Al (3 at 3.28 and 6 at 3.30 Å), 3 Ru at 3.29 Å and 4 La (3 at 3.43 and 1 at 3.46 Å)", "Ru": "6 Al at 2.80 Å and 6 La at 3.29 Å [icosahedron]", "Al": "2 Ru at 2.80 Å, 4 Al at 2.81 Å and 6 La (2 at 3.28 and 4 at 3.30 Å) [icosahedron]"}, "lowest_mixture_of_other_formulas": [{"formula": "LaAl", "space_group": "Cmcm", "share_of_atoms": 0.481, "formation_energy_eV_per_atom": -0.466, "structure_is_from": "the Materials Project"}, {"formula": "RuAl2", "space_group": "Fddd", "share_of_atoms": 0.333, "formation_energy_eV_per_atom": -0.769, "structure_is_from": "the Materials Project"}, {"formula": "La5Ru3Al2", "space_group": "I2_13", "share_of_atoms": 0.185, "formation_energy_eV_per_atom": -0.475, "structure_is_from": "the Materials Project"}], "energy_above_that_mixture_meV_per_atom": 68}, "structure": {"cell": {"a": 5.618, "c": 13.73}, "sites": [["La", "6c", 0, 0, 0.3739], ["Ru", "3a", 0, 0, 0], ["Al", "9d", 0.5, 0, 0.5]], "relaxed_in": "r²SCAN", "before_relaxation": {"source": "a calculated one from the Alexandria database", "space_group": "R-3m", "cell": {"a": 5.633, "c": 13.716}, "sites": [["La", "6c", 0, 0, 0.3739], ["Ru", "3a", 0, 0, 0], ["Al", "9d", 0.5, 0, 0.5]]}}, "notes_on_the_results": {"notes": ["The crystal lies 71 meV per atom above another structure of this formula, one from Alexandria in space group P6_3/mmc. That structure has a formation energy of −0.572 eV per atom and 21.2 Å³ per atom, and is listed with 12 atoms in its primitive cell. On its own mesh of k-points, that structure's gap is zero in r²SCAN.", "No lower state came from starting with parallel or opposed spins."]}, "run_times": {"relaxation_and_ground_state": ["The learned potential PET-MAD, first guess at the structure, which DFT may not use (6 atoms): 12 s on 4 vCPUs (Intel Xeon).", "r²SCAN single point, 9 runs: from 5 s (6 atoms, 400 k-points, light settings) to 24 s (12 atoms, 200 k-points, spin-polarised, light settings) on 4 vCPUs, summing to 94 s.", "r²SCAN single point, 2 runs (12 atoms, spin-polarised, light settings): 6 s (160 k-points) and 12 s (200 k-points) on 16 vCPUs.", "r²SCAN relaxation (6 atoms, 7×7×7 k-mesh, 5 steps): 9 s on 4 vCPUs (AMD EPYC).", "r²SCAN single point with band energies (6 atoms, 7×7×7 k-mesh, bands at 189 k-points): 11 s on 4 vCPUs (Intel Xeon).", "Together these used 13 vCPU-minutes."]}}